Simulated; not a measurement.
{"formula": "LiH", "space_group": "Fm-3m", "property": "the electronic and static permittivities, Born charges and optical vibrations at Γ", "method": {"name": "the dielectric response, starting from the crystal as relaxed in PBE0", "program": "our DFT code", "run_in": "PBE0", "by_quantity": ["birefringence: PBE0, of the electrons alone, at long wavelengths; in size", "refractive index: PBE0, of the electrons alone, at long wavelengths"], "in_general": "Perturbation theory gives the electronic permittivity and, except in most magnets, the Born charges. Where it can't take the ground state's functional, another stands in. Harmonic vibrations give the ions' part. Against measurements, r²SCAN's electronic permittivity was typically 5% off (HSE06's 2%), at worst 31% high or 66% low, and the top frequency 3%. Across 120 crystals, r²SCAN's static permittivity was typically 4% off below 20, and 21% above. Our DFT code gives the electrons' response and force constants. A repeat uses VASP. Our own scripts take slopes where runs give only forces or Berry phases, impose symmetry and sum rules, find the modes, and apply Gonze and Lee's formulas.", "caveats": ["Our DFT code calculated the response to a field and the vibrations at Γ by perturbation theory in PBE0, for the relaxed crystal. The field's k-mesh was a little too coarse. So the response is corrected by two thirds of the change that r²SCAN shows from that mesh to a converged one, since HSE06's electronic permittivity changed by about that share in our tests."]}, "values": {"electronic_permittivity": 3.94, "static_permittivity": 13.7, "refractive_index": 1.986, "birefringence": 0, "lowest_optical_vibration_at_Γ_in_cm⁻¹": 605, "highest_vibration_at_Γ_without_the_longitudinal_shift_in_cm⁻¹": 605, "highest_vibration_at_Γ_with_the_longitudinal_shift_in_cm⁻¹": 1130}, "structure": {"cell": {"a": 3.991}, "sites": [["Li", "4a", 0, 0, 0], ["H", "4b", 0.5, 0.5, 0.5]], "relaxed_in": "PBE0", "starting_structure": "a measured one, of the deuterated compound, from the Crystallography Open Database"}, "notes_on_the_results": {"notes": ["Our DFT code calculated the response to a field and the vibrations at Γ by perturbation theory in PBE0, for the relaxed crystal. The field's k-mesh was a little too coarse. So the response is corrected by two thirds of the change that r²SCAN shows from that mesh to a converged one, since HSE06's electronic permittivity changed by about that share in our tests. Uncorrected, its mean is 3.93.", "Electronic permittivity ε∞, with the ions held: 3.94. Well below the gap and above the vibrations, the mean gives a refractive index of 1.986.", "Born charges in e, as means over directions: Li +1.01, H −1.01.", "Static permittivity, with the ions free and the cell held: 13.7. The ions' part comes from the vibration at 605 cm⁻¹, whose kinetic energy is 87% H and 13% Li.", "Optical vibrations at Γ, without the longitudinal shift, in cm⁻¹: 605* (×3). Those marked * are infrared-active. With the field that a long polar wave brings, the highest frequency in any direction is 1130 cm⁻¹."]}, "run_times": {"this_calculation": ["Our DFT code, PBE0 DFPT Γ-point phonons with their ground state (2 atoms, 8×8×8 k-mesh): 4 s on 16 vCPUs (Intel Xeon).", "Our DFT code, PBE0 single point (2 atoms, 5×5×5 k-mesh): 1 s on 16 vCPUs (Intel Xeon).", "Our DFT code, PBE0 DFPT permittivity and Born charges with their ground state, 2 runs (2 atoms): 2 s (5×5×5 k-mesh) and 20 s (8×8×8 k-mesh) on 16 vCPUs (Intel Xeon).", "Our DFT code, r²SCAN DFPT permittivity and Born charges with their ground state, 2 runs (2 atoms, 8×8×8 k-mesh): 1 s and 4 s (10×10×10 k-mesh for the field's response in a reduced basis) on 4 vCPUs (Intel Xeon).", "Together these used 7.5 vCPU-minutes."]}}